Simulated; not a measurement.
{"formula": "TiSe2", "space_group": "P-3m1", "property": "the optical frequencies, with the atoms that move in each", "method": {"name": "lattice dynamics at Γ, starting from the crystal as relaxed in r²SCANh", "program": "our DFT code", "run_in": "r²SCANh", "as_run": ["Our DFT code calculated the vibrations at Γ by perturbation theory in r²SCANh, for the relaxed crystal."], "in_general": "The harmonic frequencies at the zone centre of the primitive cell are calculated in the ground state's own method and magnetic order, for a metal or an insulator. They leave out the longitudinal shift, anharmonicity and the rest of the zone, so they can't show that a crystal is stable. Against 15 or more crystals' measurements, r²SCAN's and HSE06's highest frequency was typically 2 or 3% off, more if soft. Our DFT code gives the force constants, or VASP the forces on displaced atoms, from which our own scripts take them. The scripts impose the crystal's symmetry and the acoustic sum rule, and find the modes."}, "notes": ["Our DFT code calculated the vibrations at Γ by perturbation theory in r²SCANh, for the relaxed crystal."], "structure": {"cell": {"a": 3.567, "c": 6.323}, "sites": [["Ti", "1a", 0, 0, 0], ["Se", "2d", "1/3", "2/3", 0.2381]], "relaxed_in": "r²SCANh", "starting_structure": "a measured one from the Crystallography Open Database"}, "values": {"lowest_optical_vibration_at_Γ_in_cm⁻¹": 45, "highest_vibration_at_Γ_without_the_longitudinal_shift_in_cm⁻¹": 311}, "notes_on_the_results": {"notes": ["Optical vibrations at Γ in cm⁻¹, each with the element that has the largest share of its kinetic energy: 45 (×2, 77% Ti), 146 (×2, 100% Se), 203 (100% Se), 311 (77% Ti).", "Each element's frequency in cm⁻¹, if one of its atoms moved in every primitive cell, all in step, with the other atoms held, as a root mean square over sites and directions: Ti 160 and Se 134. That leaves out the forces between an atom and its own copies, the nearest 3.6 Å away, so an atom that moved alone could be far faster. The root mean square of all the frequencies at Γ, with the three acoustic ones as zero, is 143 cm⁻¹."]}, "run_times": {"this_calculation": ["Our DFT code, r²SCANh DFPT Γ-point phonons with their ground state (3 atoms, 648 k-points): 2.0 min on 32 vCPUs (AMD EPYC)."]}}